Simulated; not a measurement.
{"formula": "Bi4GeTe7", "space_group": "P-3m1", "property": "phonon spectrum", "method": {"name": "harmonic phonons by finite displacements in r²SCAN+rVV10", "program": "The DFT code for the forces and phonopy 4.13 for the interpolation, with our own scripts for the force constants and sums", "known_error": "In our tests of r²SCAN on insulators without moments, the highest optical frequency at Γ, without any longitudinal shift, was typically 1.3% from the measured one (91 crystals) and the entropy at 298 K 1.2% (62), with nine in ten within about 6 and 4%, but one soft polar mode was 30% too low."}, "notes": ["The force constants are from frozen waves at 4 distinct wavevectors, on a superlattice that is at least 8 Å across.", "The LO–TO splitting is from Born charges and ε∞ found by perturbation theory with r²SCAN.", "The optical frequencies at Γ are without the shift of the longitudinal modes.", "The sums over the modes are given whether or not the crystal survives to each temperature, and leave out anharmonicity and thermal expansion.", "An instability between the calculated wavevectors could be missed, as could a weak one to a uniform strain.", "The Debye temperature is that of a Debye spectrum with the same mean frequency, and can lie far from the usual one, which rests on the sound waves.", "The dispersion's lines are in the reciprocal axes of the conventional cell, and run from Γ up to the wave that doubles the primitive cell. A point with * is interpolated, which is least sure for the lowest branches, and can make a real mode imaginary. At ζ = 0 the longitudinal modes have their shift for that direction. On a superlattice under 10 Å across, a low mode with * can be off by half or more, as one was in our test of HfVGe.", "The vibrations are calculated without spin–orbit coupling, which can shift them with such heavy atoms.", "The remaining notes are on the crystal's structure and ground state.", "Without spin–orbit coupling, the gap in r²SCAN+rVV10 of a compound of Pb, Bi or Po can be far wider than the real one, as it is in PbTe and Bi₂Te₃.", "With spin–orbit coupling a gap in r²SCAN+rVV10 is usually too narrow, so it needn't be nearer the real one than the gap without."], "caution": "Some of these results are doubtful; see the notes after them.", "values": {"has_imaginary_modes": null, "highest_frequency_cm-1": 153, "optical_frequencies_at_gamma_cm-1": [11, 11, 22, 28, 28, 33, 33, 38, 38, 42, 59, 60, 60, 74, 74, 85, 96, 96, 104, 104, 105, 105, 109, 109, 112, 112, 114, 117, 133, 146, 148, 148, 152], "highest_longitudinal_frequency_at_gamma_cm-1": 153, "frequencies_at_zone_boundary_cm-1": {"A": [8, 8, 11, 11, 14, 15, 29, 29, 34, 34, 38, 38, 44, 59, 60, 60, 73, 73, 88, 96, 96, 104, 104, 107, 107, 108, 108, 112, 112, 117, 118, 144, 146, 148, 148, 153], "M": [29, 29, 32, 38, 44, 44, 51, 51, 52, 57, 59, 63, 67, 71, 72, 76, 80, 87, 87, 89, 95, 100, 101, 101, 104, 104, 104, 105, 109, 110, 112, 112, 122, 127, 133, 141], "L": [29, 30, 32, 38, 44, 44, 50, 51, 53, 57, 60, 62, 66, 71, 72, 76, 79, 87, 88, 89, 95, 99, 101, 102, 103, 104, 105, 105, 108, 111, 111, 112, 122, 127, 133, 141]}, "dispersion_cm-1": {"(ζ, 0, 0)": {"ζ = 0": [0, 0, 0, 11, 14, 22, 28, 28, 33, 38, 38, 42, 59, 60, 60, 69, 74, 85, 96, 96, 102, 104, 105, 105, 109, 109, 111, 111, 114, 117, 129, 133, 146, 148, 148, 152], "ζ = 1/4*": [33, 36, 37, 38, 40, 42, 43, 45, 55, 56, 58, 60, 66, 71, 71, 84, 84, 89, 93, 96, 97, 98, 100, 101, 102, 103, 109, 113, 115, 118, 121, 127, 130, 133, 135, 145], "ζ = 1/2": [29, 29, 32, 38, 44, 44, 51, 51, 52, 57, 59, 63, 67, 71, 72, 76, 80, 87, 87, 89, 95, 100, 101, 101, 104, 104, 104, 105, 109, 110, 112, 112, 122, 127, 133, 141]}, "(ζ, ζ, 0)": {"ζ = 0": [0, 0, 0, 11, 14, 22, 28, 28, 33, 38, 38, 42, 59, 60, 60, 69, 74, 85, 96, 96, 102, 104, 105, 105, 109, 109, 111, 111, 114, 117, 129, 133, 146, 148, 148, 152], "ζ = 1/3*": [40, 40, 42, 42, 50, 50, 52, 52, 63, 65, 65, 65, 79, 83, 83, 87, 89, 91, 91, 93, 93, 93, 94, 94, 100, 100, 101, 104, 104, 107, 107, 107, 117, 118, 118, 118], "ζ = 1/2": [29, 29, 32, 38, 44, 44, 51, 51, 52, 57, 59, 63, 67, 71, 72, 76, 80, 87, 87, 89, 95, 100, 101, 101, 104, 104, 104, 105, 109, 110, 112, 112, 122, 127, 133, 141]}, "(0, 0, ζ)": {"ζ = 0": [0, 0, 0, 11, 11, 22, 28, 28, 33, 33, 38, 38, 42, 59, 60, 60, 74, 74, 88, 96, 96, 104, 104, 105, 105, 109, 109, 112, 112, 117, 118, 144, 147, 148, 148, 153], "ζ = 1/4*": [5, 5, 7, 11, 11, 19, 28, 28, 34, 34, 38, 38, 43, 59, 60, 60, 74, 74, 88, 96, 96, 104, 104, 106, 106, 109, 109, 112, 112, 117, 118, 144, 146, 148, 148, 153], "ζ = 1/2": [8, 8, 11, 11, 14, 15, 29, 29, 34, 34, 38, 38, 44, 59, 60, 60, 73, 73, 88, 96, 96, 104, 104, 107, 107, 108, 108, 112, 112, 117, 118, 144, 146, 148, 148, 153]}}, "density_of_states": {"bin_width_cm-1": 10, "percent_of_modes": [0, 0, 1, 8, 12, 8, 6, 6, 9, 13, 16, 8, 6, 4, 2, 0]}, "mean_frequency_cm-1": 83, "mean_frequency_by_element_cm-1": {"Bi": 69, "Ge": 84, "Te": 91}, "debye_temperature_of_the_mean_frequency_K": 160, "widest_gap_cm-1": 0, "zero_point_energy_meV_per_atom": 15.5, "vibrational_free_energy_meV_per_atom": {"50 K": 14, "100 K": 4, "200 K": -30, "298 K": -76, "600 K": -262, "1000 K": -570}, "vibrational_entropy_J_per_K_mol_atoms": {"50 K": 10.8, "100 K": 24.1, "200 K": 40.2, "298 K": 49.9, "600 K": 67.2, "1000 K": 80.0}, "isochoric_heat_capacity_J_per_K_mol_atoms": {"50 K": 15.7, "100 K": 21.9, "200 K": 24.1, "298 K": 24.6, "600 K": 24.8, "1000 K": 24.9}, "isochoric_specific_heat_at_298_K_J_per_g_K": 0.164, "mean_on_site_force_constant_N_per_m": {"Bi": 73, "Ge": 35, "Te": 68}, "rms_displacement_along_one_axis_at_298_K_Å": null, "rms_displacement_along_one_axis_at_0_K_Å": null, "rms_displacement_by_axis_at_298_K_Å": null}, "measured": ["Measured: Debye temperature 135.7 K (polycrystal, calorimetric, low-temperature heat capacity).", "Measured: standard entropy 611 J/(mol K) (298 K, EMF).", "Measured: standard entropy 611 J/(mol K) (polycrystal, 298 K, EMF of concentration cells)."], "structure": {"cell": {"a": 4.359, "c": 24.436}, "sites": [["Bi", "2d", "1/3", "2/3", 0.1523], ["Bi", "2d", "1/3", "2/3", 0.4159], ["Ge", "1a", 0, 0, 0], ["Te", "1b", 0, 0, 0.5], ["Te", "2c", 0, 0, 0.2231], ["Te", "2d", "1/3", "2/3", 0.6549], ["Te", "2d", "1/3", "2/3", 0.9329]], "relaxed_in": "r²SCAN+rVV10", "starting_structure": "a calculated one from the Materials Project"}, "ground_state": {"method": "r²SCAN+rVV10", "program": "dft", "energy_above_hull_meV_per_atom": 11, "magnetic_order": "none"}, "notes_on_the_results": {"notes": ["The zone's boundary is listed only where a wave doubles the cell. The softest mode there has 54% of its kinetic energy on Bi, 32% on Te and 15% on Ge, and moves the atoms mostly perpendicular to c. Ge moves furthest.", "The spectrum has no gap wider than 6 cm⁻¹.", "A mode at Γ or on the zone's boundary is too soft, beside the calculation's noise, to be sure of its frequency or that it's real, so the displacements are unsettled and may be far off, and the sums at 50 to 200 K are less sure than the rest."]}, "run_times": {"this_property": ["r²SCAN+rVV10 single point, 47 runs: from 10 s (12 atoms, 200 k-points) to 1.8 min (24 atoms, 100 k-points) on 16 vCPUs (AMD EPYC), summing to 56 min.", "r²SCAN DFPT permittivity and Born charges with their ground state (12 atoms, 144 k-points, 288-point k-mesh for the density and further k-points of its own for the field's response): 7 s on one H100 GPU.", "phonopy, phonon spectrum and thermal properties from given force constants (12 atoms): 3 s on 4 vCPUs (AMD EPYC).", "phonopy, phonon density of states from given force constants (12 atoms): 2 s on 4 vCPUs (AMD EPYC).", "phonopy, phonon dispersion from given force constants (12 atoms): 2 s on 4 vCPUs (AMD EPYC).", "Together these used 15 vCPU-hours and 7 s of an H100."]}}